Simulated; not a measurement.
{"guest": "Sn", "face": "IrAl(110)", "about": "Sn in place of Ir, from the face inwards. That bears on whether it gathers at the face of a growing film of IrAl, or is buried in it. The face was cut from the crystal with a = 3.01 Å, with Al and Ir outermost.", "method": "Plane-wave PAW DFT in VASP 6.6.1, with its usual datasets at 450 eV. rev-vdW-DF2 made the structures, from the proposals of the learned potential PET-MAD. RPBE, BEEF-vdW and r²SCAN+rVV10 are single points on those, with all lengths scaled to each one's own lattice. The face is an ideal one, in a small cell with no other defect, and energies are electronic unless they say otherwise. The slab is Al24Ir24, 10.8 Å thick with its lowest 16 atoms held, in a cell of 0.51 nm² by 24.1 Å. Its k-mesh is 3×3 for structures and 5×5 for energies, which are extrapolated from a Gaussian smearing of 0.2 eV, and have a dipole correction. The slab's runs have no spin, and each state was tested for a magnet from one start in rev-vdW-DF2. Against rev-vdW-DF2's, lengths are +0.8% in RPBE, +0.5% in BEEF-vdW, -0.5% in r²SCAN+rVV10. The guest is counted from solid α-Sn, and the atom that it replaces from solid Ir, which needn't be in equilibrium with this compound.", "search": "One Ir atom was replaced in each of 3 of its planes. At each site, PET-MAD relaxed 32 starts up to 1.5 Å off the site, and DFT the lowest one or two that stayed within 2.4 Å of it and left the other atoms on theirs. Any structure in which whole planes of the film had slid was set aside, even if lower, since these values are for the unfaulted film. The guest may be lower between the atoms, on top of the face, or where a neighbour has filled the site, none of which is sought here, and nor is any barrier.", "known_errors": ["Our check against measurements, mostly quoted ones, had only lone atoms in pure metals, with no halogen and only two on a lattice site. It added the interstitials' zero-point energies. For the deepest H's energy against the enthalpy of solution in the bulk, in 14 cases (H), rev-vdW-DF2 was off by a mean 0.11 eV (24% of their mean size), and by 21% in the changes between them, which met our mark. The first figure is 42% in RPBE, 52% in BEEF-vdW and 23% in r²SCAN+rVV10. For the face's state against the deepest, beside the enthalpy of segregation, in 15 cases (C, S, Si and H), rev-vdW-DF2 was off by a mean 0.29 eV (23% of their mean size), and by 56% in the changes between them, which missed our mark. The first figure is 25% in RPBE, 25% in BEEF-vdW and 30% in r²SCAN+rVV10. Those on a lattice site were off by 0.70 eV (50%) and 0.75 eV (79%), against measurements that we had marked beforehand as weak.", "In random samples, the differences between a case's states and tops moved by a mean 0.01 eV (1% of their mean size) and at most 0.10 eV, in 174 cases, with two more k-points each way in rev-vdW-DF2. Lone atoms' formation energies then moved by a mean 0.01 eV (1% of their mean size) and at most 0.14 eV, in 171 cases. The Bader charges' grid wasn't tested.", "Our DFT code, a second code with its own datasets, differed on the energies between states and tops by a mean 0.02 eV (1% of their mean size) and at most 0.14 eV, in 122 cases, and in r²SCAN+rVV10 by a mean 0.02 eV (1% of their mean size) and at most 0.15 eV, in 122 cases. It didn't repeat the formation energies.", "On lattice sites, a larger slab moved those differences in rev-vdW-DF2 by a mean 0.11 eV (13% of their mean size) and at most 0.53 eV, in 18 cases, and the formation energies by a mean 0.09 eV (5% of their mean size) and at most 0.59 eV, in 20 cases.", "Between the atoms, a larger slab moved those differences in rev-vdW-DF2 by a mean 0.08 eV (4% of their mean size) and at most 0.37 eV, in 9 cases, and the formation energies by a mean 0.05 eV (4% of their mean size) and at most 0.20 eV, in 9 cases.", "With three times the starts, on the same potential, 1 of 119 states and 1 of 15 tops were new or over 0.05 eV lower."], "sites": [{"site_under_the_outermost_atoms_Å": 0.3, "the_guest_lies": "in the site", "formation_energy_eV": {"rev-vdW-DF2": 0.64, "RPBE": 0.8, "BEEF-vdW": 0.86, "r²SCAN+rVV10": 0.83, "range": "0.22 eV, 28% of their mean size", "signs": "agree"}, "energy_over_that_at_4.4_Å_eV": {"rev-vdW-DF2": -3.33, "RPBE": -3.2, "BEEF-vdW": -3.24, "r²SCAN+rVV10": -3.49, "range": "0.29 eV, 9% of their mean size", "signs": "agree"}, "in_rev-vdW-DF2": {"move_off_the_site_Å": 0.78, "height_over_the_clean_face's_outermost_atoms_Å": 0.53, "nearest_neighbours_Å": {"Ir": [2.68, 2.68], "Al": [2.97, 2.97, 2.97, 2.97, 3.22, 3.22]}, "bader_charge_e": 0.28, "largest_move_of_a_film_atom_Å": 0.43, "it_and_its_neighbours_Å": "Sn 0.00 0.00 0.53; Ir -2.10 1.49 -0.21; Ir 2.11 -1.49 -0.21; Al -0.04 -2.92 0.00; Al -2.74 -1.02 0.00; Al 2.74 1.02 0.00; Al 0.05 2.93 0.00; Al 1.19 -0.84 -2.34; Al -1.19 0.84 -2.34"}}, {"site_under_the_outermost_atoms_Å": 2.3, "the_guest_lies": "in the site", "formation_energy_eV": {"rev-vdW-DF2": 2.8, "RPBE": 2.92, "BEEF-vdW": 3.0, "r²SCAN+rVV10": 3.1, "range": "0.30 eV, 10% of their mean size", "signs": "agree"}, "energy_over_that_at_4.4_Å_eV": {"rev-vdW-DF2": -1.18, "RPBE": -1.08, "BEEF-vdW": -1.1, "r²SCAN+rVV10": -1.22, "range": "0.14 eV, 12% of their mean size", "signs": "agree"}, "in_rev-vdW-DF2": {"move_off_the_site_Å": 0.37, "height_over_the_clean_face's_outermost_atoms_Å": -1.97, "nearest_neighbours_Å": {"Ir": [2.75, 2.75, 2.91, 2.91, 3.2, 3.2], "Al": [2.77, 2.77, 2.77, 2.77, 2.89, 2.89, 2.92, 2.92]}, "bader_charge_e": 0.15, "largest_move_of_a_film_atom_Å": 0.46, "it_and_its_neighbours_Å": "Sn 0.00 0.00 -1.97; Ir 1.21 1.71 -0.19; Ir -1.21 -1.71 -0.19; Al 2.59 0.94 -2.20; Al 0.02 2.76 -2.20; Al -0.02 -2.76 -2.20; Al -2.59 -0.94 -2.20; Al -1.23 0.87 -4.44; Al 1.23 -0.87 -4.44; Ir 2.35 -1.67 -2.33; Ir -2.36 1.66 -2.33; Al 1.34 -0.95 0.44; Al -1.34 0.95 0.44; Ir 1.22 1.73 -4.37; Ir -1.22 -1.73 -4.37"}}, {"site_under_the_outermost_atoms_Å": 4.4, "the_guest_lies": "in the site", "formation_energy_eV": {"rev-vdW-DF2": 3.97, "RPBE": 4.0, "BEEF-vdW": 4.1, "r²SCAN+rVV10": 4.32, "range": "0.35 eV, 9% of their mean size", "signs": "agree"}, "in_rev-vdW-DF2": {"move_off_the_site_Å": 0.16, "height_over_the_clean_face's_outermost_atoms_Å": -4.27, "nearest_neighbours_Å": {"Al": [2.76, 2.76, 2.76, 2.76, 2.77, 2.77, 2.8, 2.8], "Ir": [2.88, 2.88, 2.88, 2.88, 3.06, 3.06]}, "bader_charge_e": -0.03, "largest_move_of_a_film_atom_Å": 0.26, "it_and_its_neighbours_Å": "Sn 0.00 0.00 -4.27; Al -0.03 -2.76 -4.35; Al -2.59 -0.95 -4.35; Al 2.59 0.95 -4.35; Al 0.03 2.76 -4.35; Al -1.29 0.91 -1.99; Al 1.29 -0.92 -1.99; Al 1.26 -0.89 -6.61; Al -1.25 0.89 -6.61; Ir 1.21 1.72 -2.31; Ir -1.21 -1.72 -2.31; Ir 2.35 -1.66 -4.39; Ir -2.35 1.66 -4.39; Ir -1.22 -1.73 -6.48; Ir 1.22 1.73 -6.48"}}], "run_times": ["rev-vdW-DF2 single points on a crystal at several volumes in VASP, 3 runs (1 to 2 atoms): 359 to 444 s each on 16 vCPUs (AMD EPYC).", "RPBE single points on a crystal at several volumes in VASP, 3 runs (1 to 2 atoms): 24 to 39 s each on 16 vCPUs (AMD EPYC, Intel Xeon).", "BEEF-vdW single points on a crystal at several volumes in VASP, 3 runs (1 to 2 atoms): 226 to 438 s each on 16 vCPUs (AMD EPYC, Intel Xeon).", "r²SCAN+rVV10 single points on a crystal at several volumes in VASP, 3 runs (1 to 2 atoms): 80 to 303 s each on 16 vCPUs (AMD EPYC).", "a search with the learned potential PET-MAD, 4 runs (48 atoms): 31 to 55 s each on 16 vCPUs (AMD EPYC).", "rev-vdW-DF2 relaxation of a slab in VASP, with the learned potential PET-MAD choosing the steps, 5 runs (48 atoms): 287 to 588 s each on 16 vCPUs (AMD EPYC, Intel Xeon).", "rev-vdW-DF2 single point on a slab in VASP, with Bader's charges by critic2, 4 runs (48 atoms): 340 to 466 s each on 16 vCPUs (AMD EPYC, Intel Xeon).", "RPBE, BEEF-vdW and r²SCAN+rVV10 single points on a slab in VASP, 4 runs (48 atoms): 1,164 to 1,588 s each on 16 vCPUs (AMD EPYC, Intel Xeon).", "rev-vdW-DF2 test for spin in VASP, 4 runs (48 atoms): 547 to 2,612 s each on 16 vCPUs (AMD EPYC)."]}